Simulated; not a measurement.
{"formula": "CePd2Ge2", "space_group": "I4/mmm", "property": "band gap", "method": {"name": "HSE06, without phonons or spin–orbit coupling", "program": "dft", "known_error": "In our tests HSE06 closed several narrow gaps, of up to 0.3 eV, and an optical one of 0.75 eV. A zero can also be false where the real crystal has a lower symmetry."}, "notes": ["The remaining notes are on the crystal's structure and ground state.", "r²SCAN leaves the 4f electron of trivalent Ce at the Fermi level, which can make an insulator a metal. A partly filled 4f shell has several states in r²SCAN, and a calculation can end in one that is up to 0.1 eV per atom above the lowest.", "r²SCAN can give a metal moments that are too large, or that the real one lacks, and can choose the wrong order."], "caution": "Some of these results are doubtful; see the notes after them.", "structure": {"cell": {"a": 4.348, "c": 10.078}, "sites": [["Ce", "2a", 0, 0, 0], ["Pd", "4d", 0, 0.5, 0.25], ["Ge", "4e", 0, 0, 0.3775]], "relaxed_in": "r²SCAN", "starting_structure": "a calculated one from the Materials Project"}, "values": {"band_gap_eV": 0.0}, "ground_state": {"method": "r²SCAN", "program": "dft", "energy_above_hull_meV_per_atom": 0, "band_gap_eV": 0.0, "magnetic_order": "antiferromagnetic"}, "notes_on_the_results": {"notes": ["HSE06's state is the lower of two that were found with the d or f orbitals filled differently, by 1 meV per atom.", "The remaining notes are on the crystal's structure and ground state.", "Learned potentials relaxed some other structures of this formula and put them higher, and DFT didn't calculate them, so one may still be lower."]}, "run_times": {"this_property": ["HSE06 single point with band energies, 2 runs (10 atoms, 105 k-points, bands at 12 k-points, spin-polarised): 13 to 19 min each on 16 vCPUs (AMD EPYC).", "PBEsol+U single point, 2 runs (10 atoms, 3×3×3 k-mesh, spin-polarised): 18 to 23 s each on 4 vCPUs (AMD EPYC).", "PBEsol+U search for the lowest filling of the orbitals (10 atoms, 3×3×3 k-mesh, spin-polarised, light settings): 29 s on 4 vCPUs (AMD EPYC).", "Together these used 8.8 vCPU-hours."]}}